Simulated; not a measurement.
{"formula": "Na2AgScF6", "space_group": "R3", "property": "orbital make-up of the electronic states", "method": {"name": "r²SCAN, with Löwdin's projections of the states", "program": "our DFT code", "known_error": "In our tests on 61 crystals, our DFT code and VASP agreed within 0.05 eV on a centre and 1 point on a share nine times in ten, but another choice of orbitals often changes a share by 10 to 60% of itself, and typically moves a centre by 0.1 eV, or by 0.3 for an early metal's d and 0.7 for a metal's p."}, "notes": ["Our DFT code projects the states on free atoms' orbitals, made orthogonal by Löwdin's method, and our own script averages over energy, so counts and shares are approximate.", "A shell's centre is the mean energy of the middle 80% of its filled states, over all its element's atoms, and its marks are the means around their 10% and 90% points. Its count includes its share of the bonds, so a formally empty shell has one too.", "What a shell has below the lowest energy that is counted, as in the 2s bands of N, O and F, is left out, so its count can be short.", "Energies are from the valence-band top, and states are counted down to −12 eV. A shell may have gaps between its marks, so its centre is a mean and needn't be a level. Weight in a distant band can pull a mark far out, and the centre too.", "The shares of the highest filled and the lowest empty state are means over any states that are degenerate with them. Those within 0.3 eV can differ, since a flatter band nearby can outweigh that state.", "The d shell of Sc is wide enough to take in part of the neighbours' states, so its weight in the filled states can be too high.", "The remaining notes are on the crystal's structure and ground state.", "r²SCAN puts Cu's and Ag's filled d levels too high, so such a compound's gap is typically 1 to 2 eV too narrow, and can close."], "caution": "Some of these results are doubtful; see the notes after them.", "values": {"filled_shells": {"Ag 4d": {"electrons_per_atom": 10.0, "centre_eV": -0.54, "lower_mark_eV": -2.2, "upper_mark_eV": 0.0}, "Sc 3d": {"electrons_per_atom": 1.0, "centre_eV": -4.26, "lower_mark_eV": -4.6, "upper_mark_eV": -3.1}, "F 2p": {"electrons_per_atom": 5.7, "centre_eV": -3.57, "lower_mark_eV": -4.5, "upper_mark_eV": -2.7}}, "shares_within_0.3_eV_of_the_valence_band_top_percent": {"Ag 4d": 83, "F 2p": 15, "Sc 3d": 1, "the rest": 1}, "shares_within_0.3_eV_of_the_conduction_band_bottom_percent": {"F 2p": 5, "the rest": 95}, "shares_of_the_highest_filled_state_percent": {"Ag 4d": 81, "F 2p": 18, "the rest": 1}, "shares_of_the_lowest_empty_state_percent": {"F 2p": 3, "the rest": 97}}, "structure": {"cell": {"a": 5.717, "c": 15.007}, "sites": [["Na", "3a", 0, 0, 0], ["Na", "3a", 0, 0, 0.4879], ["Ag", "3a", 0, 0, 0.2122], ["Sc", "3a", 0, 0, 0.6958], ["F", "9b", 0.0155, 0.7357, 0.608], ["F", "9b", 0.0151, 0.3728, 0.4279]], "relaxed_in": "r²SCAN", "starting_structure": "a calculated one from the Alexandria database"}, "ground_state": {"method": "r²SCAN", "program": "our DFT code", "energy_above_hull_meV_per_atom": 23, "magnetic_order": "none"}, "notes_on_the_results": {"notes": ["The rest of the states lies in shells that aren't named, such as most elements' outer s, or in no orbital, as between the atoms. At the conduction-band bottom it is so large that the named shells are a poor description. Most metals' empty p shells aren't projected on, so their neighbours' counts and shares take in part of that weight."]}, "run_times": {"this_property": ["Our DFT code, r²SCAN single point with density of states (10 atoms, 6×6×6 k-mesh, 12×12×12 k-mesh for the density of states): 20 s on 16 vCPUs (Intel Xeon)."]}}